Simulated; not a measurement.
{"formula": "C14H12O2", "space_group": "P-1", "property": "spin–orbit splittings at the band edges", "method": {"name": "r²SCAN with spin–orbit coupling", "program": "dft", "known_error": "In our tests on 11 semiconductors with no atom heavier than tellurium, r²SCAN's split-off energies were typically 5% under the measured ones (in Carrier and Wei, arXiv:cond-mat/0403409), while its gaps are usually too narrow, and its spin splittings have had only one test against measurement (Sakano et al., arXiv:1205.3005)."}, "notes": ["The bands, and so the gap, were made self-consistent with spin–orbit coupling, with no atom moved.", "The crystal has an inversion, which with time reversal keeps every level twofold, so no band's spins are split.", "Coordinates of k are in the reciprocal axes of the conventional cell.", "The remaining notes are on the crystal's structure and ground state.", "In a crystal of molecules, the gap in r²SCAN+rVV10 was typically 35 to 45% narrower than by G₀W₀ in our tests."], "structure": {"cell": {"a": 4.877, "b": 9.436, "c": 11.6, "alpha": 66.46, "beta": 88.44, "gamma": 82.14}, "sites": [["C", "2i", 0.0049, 0.1672, 0.1811], ["C", "2i", 0.0183, 0.0742, 0.6211], ["C", "2i", 0.0523, 0.679, 0.2345], ["C", "2i", 0.0961, 0.6781, 0.8937], ["C", "2i", 0.0944, 0.8414, 0.1489], ["C", "2i", 0.1228, 0.9106, 0.705], ["C", "2i", 0.1542, 0.6059, 0.3523], ["C", "2i", 0.2422, 0.0864, 0.1374], ["C", "2i", 0.2592, 0.8586, 0.3484], ["C", "2i", 0.2943, 0.9115, 0.2058], ["C", "2i", 0.3153, 0.6818, 0.4144], ["C", "2i", 0.3183, 0.5999, 0.8561], ["C", "2i", 0.3486, 0.8315, 0.6688], ["C", "2i", 0.4453, 0.6773, 0.7434], ["H", "2i", -0.0022, 0.6225, 0.9823], ["H", "2i", 0.0694, 0.3805, 0.8046], ["H", "2i", 0.1064, 0.0837, 0.8771], ["H", "2i", 0.1197, 0.4862, 0.4072], ["H", "2i", 0.1797, 0.8423, 0.0605], ["H", "2i", 0.2625, 0.6456, 0.5133], ["H", "2i", 0.3946, 0.4788, 0.9141], ["H", "2i", 0.4109, 0.909, 0.3835], ["H", "2i", 0.3804, 0.3831, 0.2861], ["H", "2i", 0.4468, 0.8905, 0.5809], ["H", "2i", 0.5059, 0.8712, 0.1886], ["H", "2i", 0.4618, 0.3553, 0.5867], ["O", "2i", 0.1473, 0.1472, 0.5295], ["O", "2i", 0.376, 0.1578, 0.0474]], "relaxed_in": "r²SCAN+rVV10", "starting_structure": "a measured one from the Crystallography Open Database"}, "values": {"r²SCAN_gap_without_the_coupling_eV": 2.64, "r²SCAN_gap_with_the_coupling_eV": 2.64, "valence_top_at": "near k = (0.5, 0.5, 0.08)", "conduction_bottom_at": "near k = (0.52, 0.46, 0.37)", "valence_spin_splitting_meV": 0, "valence_spin_splitting_coefficient_α_eV_Å": 0, "conduction_spin_splitting_meV": 0, "conduction_spin_splitting_coefficient_α_eV_Å": 0}, "ground_state": {"method": "r²SCAN+rVV10", "program": "dft", "energy_above_hull_meV_per_atom": 191, "magnetic_order": "none"}, "notes_on_the_results": {"notes": ["Without the coupling, neither edge is a threefold level that lies clear of the other bands, so no split-off energy is given.", "The remaining notes are on the crystal's structure and ground state.", "Its volume ends 8% smaller than in the measured structure from which it began. The calculation leaves out thermal and zero-point expansion."]}, "run_times": {"this_property": ["r²SCAN single point, 2 runs (56 atoms): 6 s (24 k-points) and 22 s (84 k-points) on 16 vCPUs (Intel Xeon).", "r²SCAN single point with band energies, 3 runs (56 atoms, 24 k-points): from 6 s (bands at 15 k-points) to 29 s (bands at 45 k-points) on 16 vCPUs, summing to 60 s.", "r²SCAN+SOC single point with band energies (56 atoms, 24 k-points, with a search for the band edges over many further k-points): 32 s on 16 vCPUs (Intel Xeon).", "Together these used 32 vCPU-minutes."]}}